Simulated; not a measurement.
{"formula": "MgIrCuAl", "space_group": "F-43m", "property": "Bader charges", "method": {"name": "r²SCAN, with Bader's analysis of the density", "program": "our DFT code", "known_error": "In our tests on over 100 crystals, our DFT code's and VASP's mean charges of an element differed by 0.01 e in the median, and by about 0.3 e at most, in perchlorates, where our DFT code's match a calculation with all the electrons."}, "notes": ["A Bader charge is not an oxidation state: in a salt it's usually smaller, and in an alloy it also counts how the atoms share the space.", "Our own script averages the atoms' charges, and gives any maximum of the density on a bond between two like atoms of a non-metal or metalloid to those atoms.", "Electrons between the atoms, as in an electride, count as an atom's unless the density has a maximum there.", "The values leave out spin–orbit coupling."], "values": {"mean_charges_e": {"Mg": 1.61, "Ir": -2.94, "Cu": -0.55, "Al": 1.87}, "mean_basin_volumes_Å3": {"Mg": 4.8, "Ir": 29.1, "Cu": 15.3, "Al": 6.4}}, "structure": {"cell": {"a": 6.059}, "sites": [["Mg", "4a", 0, 0, 0], ["Ir", "4c", 0.25, 0.25, 0.25], ["Cu", "4d", 0.75, 0.75, 0.75], ["Al", "4b", 0.5, 0.5, 0.5]], "relaxed_in": "r²SCAN", "starting_structure": "a calculated one from the Open Quantum Materials Database"}, "ground_state": {"method": "r²SCAN", "program": "our DFT code", "energy_above_hull_meV_per_atom": 94, "magnetic_order": "none"}, "run_times": {"this_property": ["Our DFT code, r²SCAN single point with Bader charges (4 atoms, 16×16×16 k-mesh): 26 s on 4 vCPUs (Intel Xeon)."]}}